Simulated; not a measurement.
{"material": "amorphous Sb₅₃Te₂₂S₁₈Se₇", "family": "selector and phase-change alloys", "design": {"base": "Sb", "second": "Te", "second_percent": 22, "third": "S", "third_percent": 18, "fourth": "Se", "fourth_percent": 7}, "nominal_atomic_percent": {"S": 18.0, "Sb": 53.0, "Se": 7.0, "Te": 22.0}, "method": "One cell of this glass, which learned potentials quenched from the melt and DFT then relaxed. One cell's values scatter about the glass's. The melts were cooled under a load, which was chosen to bring six trial glasses near their measured densities. So fast a quench leaves more disorder than a real glass has, and the composition may really crystallise or unmix. The cells were relaxed in r²SCAN+rVV10 at one k-point, without spin, first by VASP and then more tightly by our DFT code, which moved this cell's atoms by up to 0.06 Å. The density, the neighbours, the spectrum and HSE06's levels are our DFT code's, of the cells as it left them. The moduli, the formation energy and any dielectric constant are VASP's, of the cells as VASP had left them. A cell counts as relaxed if no force is over 0.15 eV/Å. A learned potential proposes how the ions follow a strain or a field, and directions in which it slides are pinned. That can leave one cell's modulus a fifth too high. The moduli are Voigt's averages, an upper bound. Neighbours are counted within 0.4 Å of the sum of their covalent radii but not across four-membered rings, and their means are over the atoms. The mean bond length averages each kind of bond's median. The formation energy is from the elements' crystals and molecules, whose runs had their own cutoff and k-meshes, with no correction. The electrons' responses are plain r²SCAN's. The spectrum is our DFT code's, of independent electrons on a 2×2×2 mesh, with the empty bands raised by HSE06's shift. Tauc's line is fitted where α is 100,000 to 400,000 per cm. The index is at 1550 nm, from that spectrum alone. The index leaves out the defects' absorption, below the Tauc gap or under 0.25 eV in r²SCAN. From that cut up to the foot of the range of Tauc's fit, or to 0.2 eV above the cut if that is higher, ε₂ is capped by a curve of Tauc's form, (1 − cut/E)², which is scaled to meet the spectrum there, so that ε₂ falls to zero with no step. That shape is a choice. The cut, and the share of ε₂ that the cap keeps, are the whole glass's. A nearly gapless cell's index can be a fifth from the others'. In plain r²SCAN this cell's gap is 0.61 eV at Γ, but 0.46 eV on the spectrum's mesh, so a gap at Γ overstates its band gap.", "check_against_measurements": {"summary": "Against measurements on chalcogenide films and glasses, this method's mean error, and its root-mean-square error in a change, were: density 3% low and 4% (32 cases, and 1 with no value); Young's modulus 14% low and 20% (32 cases); index 7% high and 11% (18 cases); dielectric constant κ 4% high and 24% (8 cases, and 2 with no value); Tauc gap 22% low and 29% (27 cases). Over amorphous materials of all sorts, they were 1% high and 2% for 50 bond lengths, and 1% high and 13% for 53 coordination numbers. Between like materials the Tauc gap did no better than predicting no change. There were too few cases to judge dielectric constant κ. No formation energy or thermal conductivity was compared. The check didn't have the cap on the spectrum, or our DFT code's relaxation, spectra and levels, so the errors with those are untested.", "properties": {"density": {"bar": "met", "least_change_taken_as_resolved": "10%"}, "Young's modulus": {"bar": "missed, with an error in a change of 20%, against a bar of 13% and 44% for predicting no change", "least_change_taken_as_resolved": "22%"}, "refractive index": {"bar": "missed, with an error in a change of 11%, against a bar of 3.5% and 22% for predicting no change", "least_change_taken_as_resolved": "13%"}, "mean bond length": {"bar": "missed, with an error in a change of 2.7% among films, against a bar of 2% and 22% for predicting no change", "least_change_taken_as_resolved": "4%"}, "mean coordination number": {"bar": "missed, with an error in a change of 13% (15% among films), against a bar of 10% and 69% for predicting no change", "least_change_taken_as_resolved": "17%"}}, "failed": {"Tauc gap, between like materials": "an error in a change of 29%, against a bar of 9% and 24% for predicting no change"}}, "atoms_in_the_cell": {"S": 18, "Sb": 52, "Se": 7, "Te": 22}, "density_g_per_cm3": 5.42, "youngs_modulus_gpa": null, "mean_coordination": 2.606, "mean_bond_length_angstrom": 2.747, "formation_energy_ev_per_atom": -0.053, "refractive_index": 4.518, "tauc_gap_ev": 0.617, "bulk_modulus_gpa": null, "shear_modulus_gpa": null, "hse06_gap_between_levels_at_gamma_ev": 0.838, "failures": ["It gave no response to a field. As VASP had left it, its Born charges missed their sum rule by over 0.1 e an atom, as a stalled run's can, and it is left out."], "structure_from_the_learned_potential": {"cubic_cell_side_angstrom": 14.437, "positions_angstrom": {"S": [[10.843, 0.865, 13.491], [1.286, 8.772, 4.874], [12.109, 11.706, 13.275], [4.091, 10.995, 5.43], [10.652, 8.283, 13.99], [5.13, 0.962, 4.622], [12.655, 1.679, 6.269], [11.526, 4.565, 12.906], [6.335, 3.797, 13.323], [14.054, 6.275, 0.096], [10.24, 9.384, 10.71], [8.432, 6.261, 11.695], [13.32, 7.374, 9.696], [12.466, 4.256, 9.234], [2.132, 2.44, 6.136], [12.883, 7.847, 2.975], [1.681, 7.92, 11.216], [9.445, 12.956, 11.131]], "Sb": [[11.905, 6.329, 1.292], [12.948, 14.079, 7.666], [0.325, 13.502, 0.943], [9.18, 9.626, 6.198], [3.119, 1.299, 11.912], [9.884, 10.227, 2.163], [0.831, 4.67, 3.591], [13.877, 8.952, 11.521], [13.95, 4.78, 11.183], [11.681, 6.569, 5.892], [7.59, 1.835, 1.897], [9.933, 10.478, 12.916], [6.733, 3.932, 9.528], [14.421, 0.941, 4.371], [4.398, 3.875, 11.707], [9.46, 7.897, 3.877], [1.355, 9.737, 14.417], [9.934, 2.829, 12.22], [3.661, 10.835, 7.932], [0.339, 2.892, 7.745], [7.396, 0.953, 13.6], [2.121, 4.662, 13.402], [6.995, 13.65, 7.211], [0.747, 7.233, 2.161], [7.402, 8.27, 10.65], [1.241, 7.52, 8.601], [5.292, 3.533, 2.566], [7.28, 12.019, 4.683], [6.271, 5.561, 0.695], [9.855, 11.812, 8.926], [9.528, 4.313, 3.962], [3.099, 4.848, 6.629], [10.368, 6.112, 8.478], [9.466, 1.418, 3.995], [6.09, 13.9, 2.824], [11.712, 13.643, 11.83], [6.268, 11.861, 12.862], [13.209, 2.598, 0.782], [7.101, 1.87, 5.783], [1.79, 11.157, 3.868], [10.769, 7.004, 11.821], [3.749, 8.375, 4.858], [4.616, 1.015, 14.338], [0.771, 10.277, 7.605], [6.971, 10.342, 2.121], [3.88, 8.63, 12.616], [4.216, 12.646, 0.319], [4.901, 13.978, 10.542], [12.49, 0.239, 2.281], [11.384, 2.097, 9.75], [2.079, 12.171, 12.837], [0.791, 0.513, 9.4]], "Se": [[9.597, 13.925, 7.347], [3.857, 10.919, 11.195], [4.993, 7.058, 10.859], [3.429, 5.511, 4.063], [0.091, 13.13, 5.741], [12.499, 4.106, 2.829], [3.398, 6.39, 0.318]], "Te": [[7.063, 11.293, 8.931], [7.214, 1.185, 10.052], [6.77, 4.628, 4.791], [4.214, 7.634, 7.558], [13.85, 1.87, 11.568], [14.436, 5.825, 6.304], [1.986, 4.512, 9.643], [3.634, 13.762, 7.988], [2.346, 14.067, 2.816], [9.288, 3.522, 7.894], [6.725, 9.157, 13.695], [10.091, 12.148, 4.256], [8.172, 12.882, 0.4], [6.688, 7.753, 3.352], [14.216, 11.344, 10.055], [1.667, 2.831, 1.162], [4.826, 2.86, 7.798], [13.922, 10.959, 1.851], [3.514, 9.846, 1.885], [7.899, 7.379, 7.734], [9.005, 4.51, 1.183], [11.943, 9.247, 6.702]]}}, "structure_relaxed_by_dft": {"cubic_cell_side_angstrom": 14.653, "positions_angstrom": {"S": [[10.928, 0.864, 13.571], [1.459, 8.898, 4.906], [12.457, 12.145, 13.35], [4.099, 11.321, 5.411], [11.043, 8.628, 14.313], [5.245, 1.187, 4.896], [12.899, 1.486, 6.34], [11.693, 4.493, 13.179], [6.313, 3.733, 13.486], [14.208, 6.484, 0.272], [10.474, 9.521, 11.05], [8.758, 6.399, 12.07], [13.61, 7.637, 10.028], [12.718, 4.212, 9.716], [2.034, 2.763, 6.138], [13.187, 8.057, 3.221], [1.911, 7.833, 11.455], [9.593, 13.078, 11.325]], "Sb": [[12.11, 6.531, 1.611], [13.248, 13.959, 7.363], [0.224, 13.621, 0.645], [8.846, 9.349, 6.271], [3.18, 0.746, 11.961], [10.164, 10.432, 2.307], [0.595, 4.815, 3.761], [14.44, 9.07, 11.825], [13.938, 4.536, 11.846], [11.696, 6.753, 6.182], [7.531, 1.685, 2.061], [10.244, 10.786, 13.224], [6.22, 4.067, 10.244], [0.068, 0.732, 4.193], [3.822, 3.561, 11.814], [9.537, 7.922, 3.792], [1.587, 9.791, 0.1], [10.067, 2.847, 12.352], [3.6, 10.984, 7.843], [0.271, 2.702, 7.835], [7.272, 1.352, 13.794], [2.096, 5.081, 13.856], [7.14, 13.767, 7.096], [0.757, 7.385, 2.36], [7.718, 8.384, 10.82], [1.095, 7.66, 8.682], [5.54, 3.729, 2.601], [7.279, 12.237, 4.565], [6.727, 5.509, 0.59], [9.956, 11.851, 9.172], [9.528, 4.489, 4.069], [2.964, 4.985, 6.965], [10.632, 6.204, 8.81], [9.528, 1.526, 4.101], [5.801, 14.277, 3.088], [11.86, 13.984, 11.875], [6.521, 12.304, 12.894], [13.635, 2.865, 0.615], [7.37, 1.77, 6.066], [2.019, 11.218, 3.876], [11.019, 7.286, 12.191], [3.907, 8.283, 4.896], [4.508, 0.883, 14.482], [0.697, 10.409, 7.71], [7.338, 10.659, 1.821], [4.01, 8.717, 12.611], [4.473, 12.723, 0.201], [5.099, 14.041, 10.27], [12.819, 0.44, 2.013], [11.304, 2.222, 9.714], [2.29, 12.202, 13.012], [0.835, 0.148, 9.159]], "Se": [[9.65, 13.951, 7.554], [3.88, 11.034, 11.23], [5.311, 7.167, 10.987], [3.43, 5.673, 4.432], [14.23, 12.994, 5.153], [12.731, 4.332, 3.048], [3.75, 6.581, 0.322]], "Te": [[7.3, 11.041, 9.05], [7.154, 1.384, 10.257], [6.854, 4.872, 4.781], [4.371, 8.035, 7.664], [14.588, 1.904, 12.647], [14.377, 6.096, 6.598], [1.81, 4.289, 9.925], [3.308, 14.183, 7.947], [2.257, 14.233, 2.539], [9.497, 3.697, 8.134], [7.068, 9.602, 13.602], [10.004, 12.665, 4.029], [8.31, 13.185, 0.258], [6.88, 7.933, 2.879], [0.002, 11.421, 10.253], [1.739, 3.232, 1.428], [4.995, 3.23, 7.864], [14.218, 11.054, 1.623], [3.716, 9.92, 1.932], [8.053, 7.053, 7.88], [9.343, 4.394, 1.242], [11.568, 9.467, 6.984]]}}, "structure_as_vasp_had_left_it": {"cubic_cell_side_angstrom": 14.645, "positions_angstrom": {"S": [[10.915, 0.85, 13.565], [1.449, 8.911, 4.902], [12.443, 12.127, 13.353], [4.106, 11.298, 5.407], [11.037, 8.612, 14.313], [5.239, 1.186, 4.881], [12.896, 1.478, 6.301], [11.688, 4.476, 13.175], [6.308, 3.732, 13.469], [14.2, 6.479, 0.267], [10.451, 9.499, 11.05], [8.742, 6.384, 12.089], [13.586, 7.641, 10.032], [12.724, 4.232, 9.712], [2.038, 2.764, 6.136], [13.172, 8.051, 3.223], [1.898, 7.838, 11.452], [9.577, 13.046, 11.329]], "Sb": [[12.095, 6.524, 1.605], [13.245, 13.955, 7.362], [0.214, 13.634, 0.647], [8.821, 9.332, 6.27], [3.166, 0.729, 11.951], [10.169, 10.43, 2.304], [0.617, 4.818, 3.768], [14.418, 9.075, 11.834], [13.943, 4.544, 11.849], [11.688, 6.745, 6.178], [7.534, 1.689, 2.044], [10.224, 10.773, 13.228], [6.229, 4.078, 10.245], [0.062, 0.761, 4.21], [3.83, 3.552, 11.817], [9.537, 7.911, 3.786], [1.569, 9.782, 0.099], [10.067, 2.829, 12.328], [3.589, 10.996, 7.849], [0.287, 2.712, 7.843], [7.268, 1.348, 13.76], [2.095, 5.08, 13.84], [7.135, 13.766, 7.109], [0.755, 7.391, 2.358], [7.715, 8.368, 10.813], [1.093, 7.664, 8.694], [5.528, 3.727, 2.596], [7.278, 12.226, 4.571], [6.719, 5.522, 0.584], [9.952, 11.821, 9.171], [9.538, 4.49, 4.066], [2.969, 5.002, 6.955], [10.622, 6.186, 8.81], [9.533, 1.515, 4.09], [5.801, 14.262, 3.073], [11.848, 13.961, 11.867], [6.504, 12.289, 12.876], [13.629, 2.887, 0.624], [7.362, 1.775, 6.054], [2.019, 11.238, 3.858], [11.009, 7.262, 12.189], [3.901, 8.31, 4.897], [4.504, 0.887, 14.479], [0.68, 10.412, 7.698], [7.335, 10.667, 1.826], [4.006, 8.711, 12.616], [4.464, 12.713, 0.212], [5.109, 14.003, 10.272], [12.797, 0.459, 2.028], [11.355, 2.206, 9.703], [2.266, 12.206, 13.008], [0.845, 0.145, 9.164]], "Se": [[9.652, 13.937, 7.564], [3.86, 11.043, 11.218], [5.297, 7.154, 10.985], [3.422, 5.679, 4.414], [14.266, 12.995, 5.161], [12.73, 4.319, 3.038], [3.759, 6.594, 0.296]], "Te": [[7.285, 11.016, 9.034], [7.151, 1.383, 10.252], [6.854, 4.876, 4.777], [4.349, 8.022, 7.674], [14.568, 1.897, 12.627], [14.38, 6.095, 6.593], [1.818, 4.306, 9.915], [3.321, 14.174, 7.935], [2.268, 14.231, 2.531], [9.531, 3.656, 8.111], [7.056, 9.585, 13.583], [10.009, 12.664, 4.038], [8.308, 13.178, 0.248], [6.871, 7.925, 2.872], [14.627, 11.427, 10.247], [1.758, 3.234, 1.432], [5.007, 3.244, 7.856], [14.206, 11.061, 1.639], [3.715, 9.903, 1.927], [8.035, 7.018, 7.864], [9.335, 4.385, 1.235], [11.552, 9.466, 6.982]]}}, "notes_on_the_results": {"why_null": "Values of youngs_modulus_gpa, bulk_modulus_gpa and shear_modulus_gpa that aren't known to be sound are left out."}, "run_times": ["melt and quench on a learned NEP in LAMMPS, and an anneal on PET-MAD-S 1.6, 6 runs (99 to 101 atoms): 664 to 1,846 s each on 4 vCPUs (AMD EPYC, Intel Xeon).", "r²SCAN+rVV10 relaxation in our DFT code, 6 runs (99 to 101 atoms): 105 to 153 s each on 8 vCPUs (AMD EPYC).", "r²SCAN optical spectrum and HSE06 levels in our DFT code, 6 runs (99 to 101 atoms): 102 to 135 s each on 16 vCPUs (AMD EPYC)."]}